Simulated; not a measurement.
{"formula": "Ba4Mn3TiO12", "space_group": "R-3m", "property": "orbital make-up of the electronic states", "method": {"name": "r²SCAN+U (U = 1.7 eV on Mn and 1.4 eV on Ti), with Löwdin's projections of the states", "program": "our DFT code", "known_error": "In our tests on eleven compounds of Cr to Ni, VASP's U, which acts on other orbitals than our DFT code's, gave the d states 1 to 9 points more of the valence edge, in one made the lowest empty state another band's, and moved the d states' centre up by up to 0.4 eV and the anion's p down by up to 0.6 in the five where those were compared, while another choice of orbitals often changes a share by 10 to 60% of itself."}, "notes": ["Our DFT code projects the states on free atoms' orbitals, made orthogonal by Löwdin's method, and our own script averages over energy, so counts and shares are approximate.", "A shell's centre is the mean energy of the middle 80% of its filled states, over all its element's atoms, and its marks are the means around their 10% and 90% points. Its count includes its share of the bonds, so a formally empty shell has one too.", "What a shell has below the lowest energy that is counted, as in the 2s bands of N, O and F, is left out, so its count can be short.", "Energies are from the valence-band top, and states are counted down to −12 eV, or −17 for Ba 5p. A shell may have gaps between its marks, so its centre is a mean and needn't be a level. Weight in a distant band can pull a mark far out, and the centre too.", "The U lowers the filled states of the shell that it acts on and raises the empty ones, so these figures depend on its size.", "The shares of the highest filled and the lowest empty state are means over any states that are degenerate with them. Those within 0.3 eV can differ, since a flatter band nearby can outweigh that state.", "The rest of the states lies in shells that aren't named, such as most elements' outer s, or in no orbital, as between the atoms. Most metals' empty p shells aren't projected on, so their neighbours' counts and shares take in part of that weight.", "The empty d shell of Ba is projected on for the shares, and not for the counts.", "The d shell of Ba is wide enough to take in part of the neighbours' states, so its weight in the filled states can be too high.", "These states are calculated without spin–orbit coupling, which would split Ba 5p.", "The remaining notes are on the crystal's structure and ground state.", "In our tests on oxides, the gap in r²SCAN with a U missed measured ones by 0.5 eV on average, and was about as often too wide as too narrow.", "r²SCAN+U can choose the wrong magnetic order, or give one to a crystal that really has none."], "values": {"filled_shells": {"Ba 5p": {"electrons_per_atom": 5.9, "centre_eV": -10.29, "lower_mark_eV": -10.7, "upper_mark_eV": -8.8}, "Mn 3d": {"electrons_per_atom": 4.8, "centre_eV": -3.69, "lower_mark_eV": -5.2, "upper_mark_eV": -1.0}, "Ti 3d": {"electrons_per_atom": 2.0, "centre_eV": -2.97, "lower_mark_eV": -4.5, "upper_mark_eV": -1.3}, "O 2p": {"electrons_per_atom": 5.1, "centre_eV": -2.14, "lower_mark_eV": -4.5, "upper_mark_eV": -0.4}}, "shares_within_0.3_eV_of_the_valence_band_top_percent": {"O 2p": 92, "Mn 3d": 4, "Ba 5d": 2, "the rest": 2}, "shares_within_0.3_eV_of_the_conduction_band_bottom_percent": {"Mn 3d": 51, "O 2p": 34, "Ti 3d": 6, "Ba 5d": 3, "the rest": 6}, "shares_of_the_highest_filled_state_percent": {"O 2p": 99, "the rest": 1}, "shares_of_the_lowest_empty_state_percent": {"Mn 3d": 51, "O 2p": 32, "Ti 3d": 7, "Ba 5d": 3, "the rest": 7}}, "structure": {"cell": {"a": 5.667, "c": 27.799}, "sites": [["Ba", "6c", 0, 0, 0.2125], ["Ba", "6c", 0, 0, 0.3729], ["Mn", "3a", 0, 0, 0], ["Mn", "6c", 0, 0, 0.0901], ["Ti", "3b", 0, 0, 0.5], ["O", "18h", 0.1471, 0.8529, 0.956], ["O", "18h", 0.1662, 0.8338, 0.1263]], "relaxed_in": "r²SCAN+U (U = 1.7 eV on Mn and 1.4 eV on Ti)", "starting_structure": "a guess, made by putting other elements into another crystal's structure, and relaxing or resizing it with learned potentials"}, "ground_state": {"method": "r²SCAN+U", "program": "our DFT code", "energy_above_hull_meV_per_atom": 0, "magnetic_order": "antiferromagnetic"}, "notes_on_the_results": {"notes": ["The highest energy at which Ba 5p holds most of the states is −9.83 eV, and the next band begins 4.00 eV above that."]}, "run_times": {"this_property": ["Our DFT code, r²SCAN+U single point with density of states, 2 runs (40 atoms, 5×5×5 k-mesh, 12×12×12 k-mesh for the density of states, spin-polarised): 6.3 to 7.6 min each on 16 vCPUs (AMD EPYC).", "Of these, the runs added for the analysis of the shells (methods run: r²SCAN+U) used 1.7 vCPU-hours.", "Of these, the runs added for the analysis of the band edges (methods run: r²SCAN+U) used 2.0 vCPU-hours.", "A calculation may also rest on runs that weren't added for it."]}}